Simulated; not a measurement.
{"formula": "HgAl2TeSe3", "space_group": "P1", "property": "effective masses", "method": {"name": "r²SCAN+rVV10 without spin–orbit coupling or phonons, as the bare bands' conductivity masses, averaged over each edge's carriers at 300 K", "program": "The DFT code and BoltzTraP2 26.3.1", "known_error": "In our tests against HSE06 with spin–orbit coupling, r²SCAN's mean masses were 8% off for the electrons of 12 semiconductors and 13% off for the holes of nine, which were mostly too light."}, "notes": ["A carrier's mass is the harmonic mean over directions.", "The distance to the next band is the least at one k-point, among the states within 0.1 eV of the edge.", "Spin–orbit coupling on its heavy atoms can change the masses markedly.", "The remaining notes are on the crystal's structure and ground state.", "The gap in r²SCAN+rVV10 is typically 20 to 30% too narrow, by our tests.", "With spin–orbit coupling a gap in r²SCAN+rVV10 is usually too narrow, so it needn't be nearer the real one than the gap without."], "values": {"electron_mass_mₑ": 0.21, "electron_masses_by_direction_mₑ": {"at 12° from [1−10]": 0.16, "at 13° from [110]": 0.18, "at 7° from the normal to the ab plane": 0.36}, "electron_density_of_states_mass_mₑ": 0.21, "effective_density_of_conduction_states_at_300_K_per_cm3": 2.4e+18, "conduction_bottom_at": "Γ", "distance_to_the_next_conduction_band_eV": 1.4, "hole_mass_mₑ": 0.99, "hole_masses_by_direction_mₑ": {"at 9° from [10−1]": 0.49, "at 2° from the normal to the ac plane": 1.4, "at 19° from [101]": 3.6}, "hole_density_of_states_mass_mₑ": 2.3, "effective_density_of_valence_states_at_300_K_per_cm3": 9e+19, "valence_top_at": "Γ", "distance_to_the_next_valence_band_eV": 0.09}, "structure": {"cell": {"a": 5.852, "b": 5.915, "c": 6.811, "alpha": 114.11, "beta": 114.37, "gamma": 91.34}, "sites": [["Hg", "1a", 0, 0, 0], ["Al", "1a", 0.2392, 0.737, 0.4954], ["Al", "1a", 0.4991, 0.5194, 0.0155], ["Te", "1a", 0.6056, 0.1471, 0.7153], ["Se", "1a", 0.1328, 0.5971, 0.739], ["Se", "1a", 0.4052, 0.4097, 0.2806], ["Se", "1a", 0.871, 0.8688, 0.2816]], "relaxed_in": "r²SCAN+rVV10", "starting_structure": "a calculated one from the Open Quantum Materials Database"}, "ground_state": {"method": "r²SCAN+rVV10", "program": "dft", "energy_above_hull_meV_per_atom": 43, "magnetic_order": "none"}, "run_times": {"this_property": ["r²SCAN+rVV10 single point with band energies, 5 runs (7 atoms, 4×4×4 k-mesh): from 13 s (bands at 302 k-points) to 26 s (bands at 320 k-points) on 16 vCPUs (Intel Xeon), summing to 85 s.", "BoltzTraP2, band interpolation and Boltzmann transport (7 atoms, 4 bands, 684 irreducible k-points): 10 s on 4 vCPUs (Intel Xeon).", "Together these used 23 vCPU-minutes."]}}